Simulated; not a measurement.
{"formula": "SrMgPdSi2", "space_group": "I-4m2", "property": "plasma frequency and Fermi velocity", "method": {"name": "r²SCAN", "program": "The DFT code and BoltzTraP2 26.3.1", "known_error": "In our tests on 28 metals, its plasma frequencies missed the measured ones by 13% in the median and were mostly too high, most of all in the magnets Fe and FeSn, at 1.7 and 2.6 times the measured."}, "notes": ["BoltzTraP2 interpolated the bands from 180 irreducible k-points. The sums over the Fermi surface are at 300 K, without spin–orbit coupling. The plasma frequency is Drude's, unscreened. All electrons are taken to have one mean free path λ, which isn't calculated. Correlations that make electrons heavier are left out."], "values": {"plasma_frequency_eV": 4.43, "rms_fermi_velocity_1e5_m_per_s": 7.03, "resistivity_times_mean_free_path_1e-16_ohm_m2": 18.3, "lowest_plasma_frequency_eV": 4.35, "highest_plasma_frequency_eV": 4.47, "resistivity_times_mean_free_path_along_best_axis_1e-16_ohm_m2": 18.1, "resistivity_times_mean_free_path_along_worst_axis_1e-16_ohm_m2": 18.4}, "structure": {"cell": {"a": 4.267, "c": 10.861}, "sites": [["Sr", "2a", 0, 0, 0], ["Mg", "2c", 0, 0.5, 0.25], ["Pd", "2d", 0, 0.5, 0.75], ["Si", "4e", 0, 0, 0.3906]], "relaxed_in": "r²SCAN", "starting_structure": "a calculated one from the Open Quantum Materials Database"}, "ground_state": {"method": "r²SCAN", "program": "dft", "energy_above_hull_meV_per_atom": 36, "magnetic_order": "none"}, "notes_on_the_results": {"notes": ["The plasma frequency is 4.47 eV in the ab plane and 4.35 along c, with a root mean square of 4.43. On their own k-mesh, these sums have 0.30 states per eV and atom at the Fermi level.", "The resistivity times λ is 18.4 × 10⁻¹⁶ Ω m² in the ab plane and 18.1 along c, with a harmonic mean of 18.3."]}, "run_times": {"this_property": ["r²SCAN single point with band energies, 3 runs (5 atoms, 512 k-points): from 13 s (bands at 89 k-points) to 27 s (bands at 320 k-points) on 4 vCPUs (AMD EPYC), summing to 59 s.", "BoltzTraP2, band interpolation and Boltzmann transport, 2 runs (5 atoms, 3 bands): 7 s (180 irreducible k-points) and 8 s (89 irreducible k-points) on 4 vCPUs (AMD EPYC).", "Together these used 4.9 vCPU-minutes."]}}